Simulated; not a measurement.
{"fragment": "SiH3N(CH3)2", "formula": "SiC2H9N", "face": "Mo(111)", "about": "Part of a network of reactions for the thermal atomic layer deposition of Mo on itself. The slab was cut from the crystal at rev-vdW-DF2's lattice (a = 3.149 Å), and is 9.7 Å thick, with its lowest 50% of atoms held. In rev-vdW-DF2 its surface energy is 8% above that of the lowest face that was tried, (110). In rev-vdW-DF2's tests of this slab with Cl, CO and an adatom, a finer k-mesh than the energies' moved an energy of adsorption by up to 0.03 eV (1.5%), a wider cell (where the site was the same) by 0.010 eV (0.6%), and more held layers by 0.06 eV (3.7%), where the percentages are of those energies' mean size.", "method": "Plane-wave PAW DFT. rev-vdW-DF2 made the structures and vibrations, from starts that learned potentials proposed, and r²SCAN+rVV10, optB88-vdW and RPBE are single points on those structures. optB88-vdW is close kin to rev-vdW-DF2, so their agreement shows little, and RPBE has no dispersion, so it binds large fragments too weakly. A star marks what is adsorbed. Each fragment is alone in its cell on a clean face, where a film that grows is crowded and rough. Energies are electronic, with no zero-point energy unless they say so. The slab is Mo84, with its lowest 42 atoms held, in a cell of 1.20 nm² by 27.5 Å, with a dipole correction. Its k-mesh is 2×2 shifted for structures and 3×3 shifted for energies, which are extrapolated from a Gaussian smearing of 0.2 eV. Each energy had a search for lower electronic states. rev-vdW-DF2's also tested for a magnet, and the other methods have spin only where it found one. Free molecules and solids were relaxed in rev-vdW-DF2 too, in cells and meshes of their own, and each method has one cutoff for them and the slab. Atoms count as bonded within 1.22 times the sum of their covalent radii plus 0.1 Å, and hollows of different stacking aren't told apart. Wavenumbers are with the slab held still, so by the reduced mass the stretch of a bond to one of its atoms is too low, by up to about half where that atom is much the lighter.", "search": "The learned potential PET-MAD relaxed 112 starts, which were made by bringing the free molecule down onto the face, and as that could put its centre on the slab, 48 more that were docked. It then tried 64 changes to the lowest. Another learned potential relaxed 144 more starts. DFT relaxed 3 of the proposed structures.", "known_errors": ["Against 9 binding energies of H, O and small molecules on Ru, Rh and Ir, derived from measurements, the mean absolute error was 0.33 eV (29% of the mean size) in rev-vdW-DF2, 0.49 (43%) in r²SCAN+rVV10, 0.33 (29%) in optB88-vdW and 0.29 (25%) in RPBE. In rev-vdW-DF2, all of them were too strong. RPBE's error is mostly that of NH₃ and two alkanes, which it binds too weakly or not at all. In rev-vdW-DF2, 7 differences between them of over 0.2 eV (0.61 on average) were 25% off, and 100% had the right sign. So rev-vdW-DF2 missed our pass mark (0.2 eV and 25%, with differences under 50% off and 85% right in sign). Trends between faces are barely tested. No measured case had a halogen, a precursor or a large ligand, or was on Mo or a compound.", "A random 75 early fragments were searched again, about three times as hard and from another seed. In rev-vdW-DF2 that found a state over 0.1 eV lower (3% of a mean formation energy) in 6 of them, by at most 0.8 eV. The larger ones among them had had about 50 to 65 starts on PET-MAD, where later ones have 112."], "first_starts_that_became_something_else_on_PET-MAD": {"SiH2N(CH3)2* + H*": 56, "SiHN(CH3)2* + 2 H*": 7}, "adsorption_energy_eV": {"reaction": "SiH3N(CH3)2(g) → SiH3N(CH3)2*", "rev-vdW-DF2": -2.28, "r²SCAN+rVV10": -2.56, "optB88-vdW": -2.23, "RPBE": -1.17, "range": "1.39 eV, 67% of their mean size (0.33 eV without RPBE)", "signs": "agree"}, "formation_energy_eV": {"reaction": "2 CH4(g) + NH3(g) + SiH4(g) → SiH3N(CH3)2* + 3 H2(g)", "rev-vdW-DF2": -0.66, "r²SCAN+rVV10": -0.71, "optB88-vdW": -0.66, "RPBE": 0.96, "range": "1.67 eV, 223% of their mean size (0.05 eV without RPBE)", "signs": "differ, but only by RPBE's"}, "desorption": {"about": "Whole, by detailed balance with an ideal gas, assuming that every collision sticks with no barrier, on 15 sites a nm². It may react sooner. The adsorbate's atoms vibrate harmonically on a rigid slab, with imaginary modes and those under 50 cm⁻¹ raised to that, which understates the entropy of what is loosely bound.", "°C": [200, 300, 400], "rev-vdW-DF2_zero_point_change_on_adsorbing_eV": -0.05, "free_energy_of_adsorption_at_10_Pa_eV": {"rev-vdW-DF2": [-0.96, -0.68, -0.4], "r²SCAN+rVV10": [-1.25, -0.96, -0.69], "optB88-vdW": [-0.91, -0.63, -0.36], "RPBE": [0.15, 0.43, 0.71]}, "log10_rate_constant_per_s": {"rev-vdW-DF2": [-6.3, -2.1, 0.9], "r²SCAN+rVV10": [-9.3, -4.5, -1.3], "optB88-vdW": [-5.8, -1.6, 1.2], "RPBE": [5.6, 7.7, 9.2], "range": [14.9, 12.2, 10.5], "range_without_RPBE": [3.5, 2.9, 2.5]}}, "in_rev-vdW-DF2": {"bonded": "N to 1 Mo; Si to 3 Mo; H to 1 Mo (×2)", "bonds_to_the_slab_Å": {"N5–Mo(s)": [2.31], "Si10–Mo(s)": [2.51, 2.86, 2.9], "H11–Mo(s)": [1.87], "H13–Mo(s)": [1.87]}, "own_bonds_Å": {"C1–N5": 1.48, "N5–C6": 1.49, "N5–Si10": 1.86, "Si10–H11": 1.79, "Si10–H12": 1.51, "Si10–H13": 1.79}, "bader_charge_e": -0.67, "bader_charges_e": {"C1": 0.28, "N5": -1.35, "C6": 0.28, "Si10": 1.72}, "work_function_eV": {"clean": 4.27, "with_it": 3.96}, "d_band_centre_of_the_bonded_atoms_when_clean_eV": -0.12, "largest_move_of_a_slab_atom_Å": 0.12, "wavenumbers_cm-1": "73 83 100 138 140 231 238 285 309 347 361 408 547 603 677 701 887 908 944 1007 1074 1099 1140 1204 1384 1397 1407 1418 1428 1432 1434 1448 2054 2891 2895 2960 2963 3016 3020", "poses_and_their_eV_above_it_on_the_structures_mesh": [["N to 1 Mo; Si to 3 Mo; H to 1 Mo (×2)", 0.0], ["N to 1 Mo; Si to 5 Mo; H to 1 Mo (×3)", 0.27]], "structure_Å": "C1 0.00 0.00 2.95; H2 -0.94 -0.05 2.39; H3 -0.19 0.46 3.94; H4 0.38 -1.02 3.10; N5 1.00 0.79 2.19; C6 2.27 0.81 2.94; H7 2.62 -0.22 3.11; H8 2.13 1.30 3.93; H9 3.04 1.36 2.38; Si10 0.40 2.48 1.69; H11 -1.33 2.00 1.72; H12 0.12 3.24 2.95; H13 2.03 3.21 1.73; Mo(s) 1.35 -0.18 0.12; Mo(s) 0.52 2.22 -0.81; Mo(s) -1.98 2.66 0.10; Mo(s) 2.20 4.11 0.09"}, "doubts": ["Some of these results are doubtful; see the notes after them."], "notes_on_the_results": {"doubts": ["In DFT 1 of its 3 starts didn't stay whole, and the lowest of those became SiH2N(CH3)2* + H*, so this minimum may be a high and short-lived one, whose energy is no guide to how strongly the face binds it."]}, "run_times": ["a search for a fragment's poses with the learned potential PET-MAD (97 atoms): 2,046 s on 16 vCPUs (Intel Xeon).", "relaxations with a learned potential, and not DFT (97 atoms): 42 s on one shared H100.", "rev-vdW-DF2 relaxation of a slab, 4 runs (84 to 97 atoms): 71 to 664 s each on 16 vCPUs (Intel Xeon).", "rev-vdW-DF2 single point on a slab, with a search for lower electronic states, 3 runs (84 to 97 atoms): 73 to 595 s each on 16 vCPUs (AMD EPYC, Intel Xeon).", "r²SCAN+rVV10 single point on a slab, with a search for lower electronic states, 2 runs (84 to 97 atoms): 220 to 1,133 s each on 16 vCPUs (AMD EPYC, Intel Xeon).", "optB88-vdW single point on a slab, with a search for lower electronic states, 2 runs (84 to 97 atoms): 70 to 80 s each on 16 vCPUs (AMD EPYC).", "RPBE single point on a slab, with a search for lower electronic states, 2 runs (84 to 97 atoms): 80 to 132 s each on 16 vCPUs (AMD EPYC, Intel Xeon).", "rev-vdW-DF2 force constants of an adsorbate by finite differences in the DFT code, 3 runs (97 atoms): 508 to 919 s each on 16 vCPUs (AMD EPYC)."]}